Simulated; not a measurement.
{"step": "RuHCl(CO)3* → RuCl(CO)3* + H*", "face": "RuAl(100)", "about": "Part of a network of reactions for the thermal atomic layer deposition of RuAl on itself. The slab was cut from the crystal at rev-vdW-DF2's lattice (a = 2.993 Å), and is 8.8 Å thick, with its lowest 57% of atoms held and Al outermost. In rev-vdW-DF2 it had the lowest surface energy of 8 endings of 5 low-index faces that aren't polar, each in its smallest cell, at chemical potentials midway between those of the film's equilibria with its two neighbouring solids. In rev-vdW-DF2's tests of this slab with Cl, CO and an adatom, a finer k-mesh than the energies' moved an energy of adsorption by up to 0.02 eV (0.9%), a wider cell (where the site was the same) by 0.02 eV (0.9%), and more held layers by 0.02 eV (1.2%), where the percentages are of those energies' mean size.", "method": "Plane-wave PAW DFT in our DFT code. rev-vdW-DF2 made the structures and vibrations, from starts that learned potentials proposed, and r²SCAN+rVV10, optB88-vdW and RPBE are single points on those structures. optB88-vdW is close kin to rev-vdW-DF2, so their agreement shows little, and RPBE has no dispersion, so it binds large fragments too weakly. A star marks what is adsorbed. Each fragment is alone in its cell on a clean face, where a film that grows is crowded and rough. Energies are electronic, with no zero-point energy unless they say so. The slab is Al48Ru36, with its lowest 48 atoms held, in a cell of 1.07 nm² by 27.5 Å, with a dipole correction. Its k-mesh is 2×2 shifted for structures and 3×3 for energies, which are extrapolated from a Gaussian smearing of 0.2 eV. Each energy had a search for lower electronic states. rev-vdW-DF2's also tested for a magnet, and the other methods have spin only where it found one. Wavenumbers are with the slab held still, so by the reduced mass the stretch of a bond to one of its atoms is too low, by up to about half where that atom is much the lighter. Reactants and products are each at their lowest found, and apart, from runs that aren't among those timed here. Atoms count as bonded within 1.22 times the sum of their covalent radii plus 0.1 Å, and hollows of different stacking aren't told apart.", "search": "The learned potential PET-MAD began 18 scans and 40 guesses with the bonds half made, and refined the lowest, which it also tried at 24 other places. Another learned potential climbed from 32 copies of the lowest tops. DFT tried 3 of the lowest paths, and a lower one may exist. Moves between sites and conformers are taken to be faster than the step. One calculator jumped between all these structures, which is the likely cause of any warning on its trajectory's energy.", "known_errors": ["Against 15 barriers of small molecules on Ru, Rh, Ir and NiAl, derived from measurements (three are those of functionals that match molecular beams, one of them RPBE), the mean absolute error was 0.41 eV (46% of the mean size) in rev-vdW-DF2, 0.50 (55%) in r²SCAN+rVV10, 0.35 (39%) in optB88-vdW and 0.16 (18%) in RPBE. On average rev-vdW-DF2 put the 7 from the gas 0.56 eV (77%) too low, the 5 splittings on the surface 0.29 eV (31%) too low and the 3 recombinations 0.28 eV (22%) too high. In rev-vdW-DF2, 29 differences between them of over 0.2 eV (0.87 on average) were 58% off, and 86% had the right sign. So rev-vdW-DF2 missed our pass mark (0.2 eV and 25%, with differences under 50% off and 85% right in sign). RPBE met it. Trends between faces are barely tested. No measured case had a halogen, a precursor or a large ligand, or was on Mo or a silicide.", "In all 26 whole reactions that were checked against tabulated enthalpies (of metal halides, carbonyls and RuO₄), all four methods put the way from the gaseous precursor to the film too far uphill, by a mean 1.6 to 1.9 eV a molecule (47% to 57% of the mean size). Their spread doesn't show this error, and how it's shared among the steps is unknown.", "A random 162 steps were searched again on PET-MAD alone, about three times as hard and from another seed. In rev-vdW-DF2 its top was over 0.1 eV lower (about 14% of a typical barrier) in 24, and that much higher in 11. Only 10 of the lower ones were converged saddles that lead to the products, and those were at most 0.5 eV lower.", "As a test of the program alone, VASP made r²SCAN+rVV10 single points on the same structures for 1099 steps of smaller fragments without spin. Its barriers differed from our DFT code's by a mean 0.004 eV (0.6% of their mean size), and by at most 0.03."], "outcome": "The top is a saddle that was converged on DFT's forces, with a negative curvature along its mode. DFT relaxations from its two sides gave the structures before and after it. Those could stop at 0.05 eV/Å, so either may be a shelf and no true minimum.", "top_above_the_reactants_eV": {"rev-vdW-DF2": 0.64, "r²SCAN+rVV10": 0.76, "optB88-vdW": 0.58, "RPBE": 0.62, "range": "0.18 eV, 28% of their mean size (0.18 eV without RPBE)"}, "reaction_energy_eV": {"rev-vdW-DF2": -0.08, "r²SCAN+rVV10": 0.0, "optB88-vdW": -0.04, "RPBE": 0.15, "range": "0.23 eV, of values near zero (0.08 eV without RPBE)", "signs": "differ, but only by RPBE's"}, "rates": {"about": "By transition-state theory, at kT/h over the highest in free energy of the top and the two sides, with no tunnelling, diffusion or count of equivalent paths. Where two fragments meet, a constant is per site, and is to be multiplied by both coverages. The adsorbate's atoms vibrate harmonically on a rigid slab, with imaginary modes and those under 50 cm⁻¹ raised to that, which understates the entropy of what is loosely bound.", "°C": [200, 300, 400], "forward": {"rev-vdW-DF2_zero_point_change_to_the_top_eV": -0.06, "rev-vdW-DF2_prefactor_over_the_top_at_300_°C_per_s": "4.7e+12", "log10_rate_constant_per_s": {"rev-vdW-DF2": [6.5, 7.6, 8.4], "r²SCAN+rVV10": [5.2, 6.5, 7.5], "optB88-vdW": [7.1, 8.1, 8.8], "RPBE": [6.6, 7.7, 8.5], "range": [1.9, 1.6, 1.3], "range_without_RPBE": [1.9, 1.6, 1.3]}}, "backward": {"rev-vdW-DF2_zero_point_change_to_the_top_eV": 0.0, "rev-vdW-DF2_prefactor_over_the_top_at_300_°C_per_s": "1.9e+13", "log10_rate_constant_per_s": {"rev-vdW-DF2": [5.7, 7.0, 8.0], "r²SCAN+rVV10": [5.2, 6.6, 7.6], "optB88-vdW": [6.6, 7.8, 8.7], "RPBE": [8.3, 9.2, 9.8], "range": [3.1, 2.6, 2.2], "range_without_RPBE": [1.4, 1.2, 1.1]}}}, "in_rev-vdW-DF2": {"apart": {"RuHCl(CO)3*": "Ru to 4 Al; C to 1 Al (×2); Cl to 1 Al; H to 1 Al", "RuCl(CO)3*": "Ru to 3 Al and 1 Ru; C to 4 Al and 1 Ru; O to 2 Al; Cl to 1 Al", "H*": "H to 1 Al"}, "along_the_path": {"before": {"eV_against_the_top_on_the_structures_mesh": -0.31, "parting_Ru1–H9_Å": 1.82, "bonded": "Ru to 3 Al; C to 1 Al (×2); Cl to 1 Al; H to 1 Al"}, "top": {"eV_against_the_top_on_the_structures_mesh": 0.0, "parting_Ru1–H9_Å": 2.64, "bonded": "Ru to 2 Al; C to 1 Al; O to 1 Al; Cl to 1 Al; H to 1 Al"}, "after": {"eV_against_the_top_on_the_structures_mesh": -0.04, "parting_Ru1–H9_Å": 3.29, "bonded": "Ru to 2 Al; C to 1 Al; O to 1 Al; Cl to 1 Al; H to 1 Al"}}, "at_the_top": {"bonds_to_the_slab_Å": {"Ru1–Al(s)": [2.77, 2.85], "C6–Al(s)": [2.14], "O7–Al(s)": [2.05], "Cl8–Al(s)": [2.25], "H9–Al(s)": [1.64]}, "own_bonds_Å": {"Ru1–C2": 1.91, "C2–O3": 1.15, "Ru1–C4": 1.85, "C4–O5": 1.17, "Ru1–C6": 1.89, "C6–O7": 1.25, "Ru1–Cl8": 2.72}, "bader_charge_e": -2.63, "bader_charges_e": {"Ru1": 0.47, "C2": 0.96, "O3": -1.09, "C4": 0.74, "O5": -1.13, "C6": 0.21, "O7": -1.29, "Cl8": -0.78, "H9": -0.71}, "work_function_eV": {"clean": 3.36, "with_it": 4.74}, "largest_move_of_a_slab_atom_Å": 0.29, "wavenumbers_cm-1": "33i 33 47 51 71 81 93 117 125 157 247 250 321 356 387 408 443 457 494 527 537 570 644 1450 1610 1882 2011", "structure_Å": "Ru1 0.00 0.00 2.34; C2 0.15 -0.16 4.24; O3 0.25 -0.13 5.39; C4 -1.00 1.53 2.62; O5 -1.55 2.50 2.95; C6 1.71 0.68 1.92; O7 2.51 1.63 2.04; Cl8 0.20 -2.71 2.40; H9 -2.39 -1.06 1.92; Al(s) -0.85 1.28 0.04; Al(s) 1.65 -0.37 0.05; Al(s) 3.23 2.08 0.17; Al(s) 0.00 -2.88 0.16; Al(s) -2.53 -1.16 0.29"}}, "run_times": ["a search for a fragment's poses with the learned potential PET-MAD (93 atoms): 659 s on 16 vCPUs (AMD EPYC).", "a search for a step's saddles with the learned potential PET-MAD (93 atoms): 1,088 s on 16 vCPUs (AMD EPYC).", "rev-vdW-DF2 search for a saddle and its ends in our DFT code, with the learned potential PET-MAD choosing the steps, 2 runs (93 atoms): 402 to 732 s each on 16 vCPUs (AMD EPYC).", "rev-vdW-DF2 relaxation of a slab in our DFT code (84 atoms): 28 s on 16 vCPUs (AMD EPYC).", "rev-vdW-DF2 single point on a slab in our DFT code, with a search for lower electronic states, 3 runs (84 to 93 atoms): 16 to 264 s each on 16 vCPUs (AMD EPYC).", "r²SCAN+rVV10 single point on a slab in our DFT code, with a search for lower electronic states, 2 runs (84 to 93 atoms): 105 to 173 s each on 16 vCPUs (AMD EPYC, Intel Xeon).", "optB88-vdW single point on a slab in our DFT code, with a search for lower electronic states, 2 runs (84 to 93 atoms): 30 to 65 s each on 16 vCPUs (AMD EPYC).", "RPBE single point on a slab in our DFT code, with a search for lower electronic states, 2 runs (84 to 93 atoms): 25 to 43 s each on 16 vCPUs (AMD EPYC).", "searches for saddles and their ends with a learned potential, and not DFT (93 atoms): 10 s on one shared H100.", "rev-vdW-DF2 force constants of an adsorbate by finite differences in our DFT code, 2 runs (93 atoms): 460 to 863 s each on 16 vCPUs (Intel Xeon)."]}